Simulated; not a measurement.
{"step": "Al(EtCp)Cl2* → AlCl2* + (EtCp)*", "abbreviations": {"EtCp": "ethylcyclopentadienyl, C7H9"}, "face": "RuAl(100)", "about": "Part of a network of reactions for the thermal atomic layer deposition of RuAl on itself. The slab was cut from the crystal at rev-vdW-DF2's lattice (a = 2.993 Å), and is 8.8 Å thick, with its lowest 57% of atoms held and Al outermost. In rev-vdW-DF2 it had the lowest surface energy of 8 endings of 5 low-index faces that aren't polar, each in its smallest cell, at chemical potentials midway between those of the film's equilibria with its two neighbouring solids. In rev-vdW-DF2's tests of this slab with Cl, CO and an adatom, a finer k-mesh than the energies' moved an energy of adsorption by up to 0.02 eV (0.9%), a wider cell (where the site was the same) by 0.02 eV (0.9%), and more held layers by 0.02 eV (1.2%), where the percentages are of those energies' mean size.", "method": "Plane-wave PAW DFT in our DFT code. rev-vdW-DF2 made the structures and vibrations, from starts that learned potentials proposed, and r²SCAN+rVV10, optB88-vdW and RPBE are single points on those structures. optB88-vdW is close kin to rev-vdW-DF2, so their agreement shows little, and RPBE has no dispersion, so it binds large fragments too weakly. A star marks what is adsorbed. Each fragment is alone in its cell on a clean face, where a film that grows is crowded and rough. Energies are electronic, with no zero-point energy unless they say so. The slab is Al72Ru54, with its lowest 72 atoms held, in a cell of 1.61 nm² by 27.5 Å, with a dipole correction. Its k-mesh is 2×2 shifted for structures and 3×3 for energies, which are extrapolated from a Gaussian smearing of 0.2 eV. Each energy had a search for lower electronic states. rev-vdW-DF2's also tested for a magnet, and the other methods have spin only where it found one. Wavenumbers are with the slab held still, so by the reduced mass the stretch of a bond to one of its atoms is too low, by up to about half where that atom is much the lighter. Reactants and products are each at their lowest found, and apart, from runs that aren't among those timed here. Free molecules and solids were relaxed in rev-vdW-DF2 too, in cells and meshes of their own, and each method has one cutoff for them and the slab. Atoms count as bonded within 1.22 times the sum of their covalent radii plus 0.1 Å, and hollows of different stacking aren't told apart.", "search": "The learned potential PET-MAD began 32 scans, and refined the lowest, which it also tried at 24 other places. Another learned potential climbed from 32 copies of the lowest tops. DFT tried 4 of the lowest paths, and a lower one may exist. Moves between sites and conformers are taken to be faster than the step. One calculator jumped between all these structures, which is the likely cause of any warning on its trajectory's energy.", "known_errors": ["Against 15 barriers of small molecules on Ru, Rh, Ir and NiAl, derived from measurements (three are those of functionals that match molecular beams, one of them RPBE), the mean absolute error was 0.41 eV (46% of the mean size) in rev-vdW-DF2, 0.50 (55%) in r²SCAN+rVV10, 0.35 (39%) in optB88-vdW and 0.16 (18%) in RPBE. On average rev-vdW-DF2 put the 7 from the gas 0.56 eV (77%) too low, the 5 splittings on the surface 0.29 eV (31%) too low and the 3 recombinations 0.28 eV (22%) too high. In rev-vdW-DF2, 29 differences between them of over 0.2 eV (0.87 on average) were 58% off, and 86% had the right sign. So rev-vdW-DF2 missed our pass mark (0.2 eV and 25%, with differences under 50% off and 85% right in sign). RPBE met it. Trends between faces are barely tested. No measured case had a halogen, a precursor or a large ligand, or was on Mo or a silicide.", "In all 26 whole reactions that were checked against tabulated enthalpies (of metal halides, carbonyls and RuO₄), all four methods put the way from the gaseous precursor to the film too far uphill, by a mean 1.6 to 1.9 eV a molecule (47% to 57% of the mean size). Their spread doesn't show this error, and how it's shared among the steps is unknown.", "A random 162 steps were searched again on PET-MAD alone, about three times as hard and from another seed. In rev-vdW-DF2 its top was over 0.1 eV lower (about 14% of a typical barrier) in 24, and that much higher in 11. Only 10 of the lower ones were converged saddles that lead to the products, and those were at most 0.5 eV lower.", "As a test of the program alone, VASP made r²SCAN+rVV10 single points on the same structures for 1099 steps of smaller fragments without spin. Its barriers differed from our DFT code's by a mean 0.004 eV (0.6% of their mean size), and by at most 0.03."], "outcome": "The top is a saddle that was converged on DFT's forces, with a negative curvature along its mode. DFT relaxations from its two sides gave the structures before and after it. Those could stop at 0.05 eV/Å, so either may be a shelf and no true minimum.", "top_above_the_reactants_eV": {"r²SCAN+rVV10": 0.96, "optB88-vdW": 1.01, "RPBE": 0.82}, "top_above_the_free_molecule_eV": {"r²SCAN+rVV10": -1.35, "optB88-vdW": -1.6, "RPBE": -0.09, "signs": "agree"}, "reaction_energy_eV": {"rev-vdW-DF2": 0.42, "r²SCAN+rVV10": 0.41, "optB88-vdW": 0.44, "RPBE": 0.09, "range": "0.35 eV, 103% of their mean size (0.03 eV without RPBE)", "signs": "agree"}, "rates": {"about": "By transition-state theory, at kT/h over the highest in free energy of the top and the two sides, with no tunnelling, diffusion or count of equivalent paths. Where two fragments meet, a constant is per site, and is to be multiplied by both coverages. The adsorbate's atoms vibrate harmonically on a rigid slab, with imaginary modes and those under 50 cm⁻¹ raised to that, which understates the entropy of what is loosely bound.", "°C": [200, 300, 400], "forward": {"rev-vdW-DF2_zero_point_change_to_the_top_eV": 0.03, "rev-vdW-DF2_prefactor_over_the_top_at_300_°C_per_s": "3.7e+13", "log10_rate_constant_per_s": {"rev-vdW-DF2": [2.8, 4.8, 6.1], "r²SCAN+rVV10": [3.0, 4.9, 6.2], "optB88-vdW": [2.4, 4.4, 5.8], "RPBE": [4.5, 6.1, 7.3], "range": [2.1, 1.7, 1.5], "range_without_RPBE": [0.6, 0.5, 0.4]}}, "backward": {"rev-vdW-DF2_zero_point_change_to_the_top_eV": 0.0, "rev-vdW-DF2_prefactor_over_the_top_at_300_°C_per_s": "4.2e+11", "log10_rate_constant_per_s": {"rev-vdW-DF2": [5.9, 6.9, 7.6], "r²SCAN+rVV10": [5.8, 6.8, 7.6], "optB88-vdW": [5.6, 6.6, 7.4], "RPBE": [3.9, 5.3, 6.2], "range": [2.0, 1.6, 1.4], "range_without_RPBE": [0.3, 0.3, 0.2]}}, "from_the_gas": {"about": "Of an ideal gas that is trapped at every collision, and then either leaves or takes this step, on 15 sites a nm².", "collisions_per_site_and_s_at_10_Pa": [5800.0, 5300.0, 4900.0], "log10_chance_per_collision": {"rev-vdW-DF2": [0.0, 0.0, 0.0], "r²SCAN+rVV10": [0.0, 0.0, 0.0], "optB88-vdW": [0.0, 0.0, 0.0], "RPBE": [-4.7, -4.7, -4.7], "range": [4.7, 4.7, 4.7], "range_without_RPBE": [0.0, 0.0, 0.0]}}}, "in_rev-vdW-DF2": {"apart": {"Al(EtCp)Cl2*": "Al to 4 Al and 1 Ru; C to 1 Al (×2); Cl to 1 Al (×2)", "AlCl2*": "Al to 4 Al and 1 Ru; Cl to 1 Al", "(EtCp)*": "C to 1 Al"}, "along_the_path": {"before": {"eV_against_the_top_on_the_structures_mesh": -0.57, "parting_Al1–C9_Å": 2.1, "bonded": "Al to 4 Al and 1 Ru; Cl to 1 Al (×2)"}, "top": {"eV_against_the_top_on_the_structures_mesh": 0.0, "parting_Al1–C9_Å": 2.85, "bonded": "Al to 4 Al and 1 Ru; C to 1 Al; Cl to 1 Al (×2)"}, "after": {"eV_against_the_top_on_the_structures_mesh": -0.12, "parting_Al1–C9_Å": 3.59, "bonded": "Al to 4 Al and 1 Ru; C to 1 Al; Cl to 1 Al (×2)"}}, "at_the_top": {"bonds_to_the_slab_Å": {"Al1–Ru(s)": [2.44], "Al1–Al(s)": [2.74, 2.75, 2.78, 2.83], "C14–Al(s)": [2.33], "Cl18–Al(s)": [2.56], "Cl19–Al(s)": [2.44]}, "own_bonds_Å": {"C2–C6": 1.53, "C9–C10": 1.44, "C10–C12": 1.4, "C12–C14": 1.43, "C9–C16": 1.42, "C14–C16": 1.44, "Al1–Cl18": 2.29, "Al1–Cl19": 2.33}, "bader_charge_e": -0.77, "bader_charges_e": {"Al1": 1.69, "C2": 0.03, "C6": 0.04, "C9": -0.14, "C10": -0.1, "C12": -0.11, "C14": -0.36, "C16": -0.16, "Cl18": -0.87, "Cl19": -0.88}, "work_function_eV": {"clean": 3.39, "with_it": 3.51}, "d_band_centre_of_the_bonded_atoms_when_clean_eV": -1.23, "largest_move_of_a_slab_atom_Å": 0.46, "wavenumbers_cm-1": "68i 40 48 69 78 93 113 129 139 156 171 174 192 217 234 257 284 326 371 406 561 572 621 653 718 747 771 818 848 881 967 992 1024 1040 1049 1060 1178 1204 1228 1280 1323 1332 1366 1400 1429 1441 1449 1462 2899 2926 2943 3007 3022 3063 3093 3111 3128", "structure_Å": "Al1 0.00 0.00 1.65; C2 2.32 -0.44 4.50; H3 2.59 -0.95 3.56; H4 3.24 -0.01 4.93; H5 1.94 -1.19 5.20; C6 1.28 0.65 4.27; H7 1.13 1.21 5.21; H8 0.29 0.19 4.09; C9 1.67 1.69 3.22; C10 3.04 2.03 2.99; H11 3.89 1.39 3.22; C12 3.11 3.37 2.59; H13 4.03 3.94 2.45; C14 1.78 3.87 2.41; H15 1.51 4.92 2.46; C16 0.89 2.81 2.82; H17 -0.17 2.95 3.05; Cl18 -2.01 0.43 2.65; Cl19 0.13 -2.14 2.56; Ru(s) -0.05 0.04 -0.78; Al(s) -0.01 2.34 0.07; Al(s) 2.24 0.07 0.07; Al(s) -2.33 0.06 0.14; Al(s) -0.04 -2.27 0.12; Al(s) 2.05 4.22 0.13"}}, "notes": ["Whatever has over nine atoms other than H is in a wider cell than the rest. Each energy is taken against its own cell's clean slab.", "No barrier was sought between the gas and its adsorbed state."], "run_times": ["a search for a fragment's poses with the learned potential PET-MAD (145 atoms): 1,087 s on 16 vCPUs (AMD EPYC).", "a search for a step's saddles with the learned potential PET-MAD (145 atoms): 1,228 s on 16 vCPUs (AMD EPYC).", "rev-vdW-DF2 search for a saddle and its ends in our DFT code, with the learned potential PET-MAD choosing the steps, 2 runs (145 atoms): 379 to 3,687 s each on 16 vCPUs (AMD EPYC).", "rev-vdW-DF2 relaxation of a slab in our DFT code (126 atoms): 84 s on 16 vCPUs (AMD EPYC).", "rev-vdW-DF2 single point on a slab in our DFT code, with a search for lower electronic states, 3 runs (126 to 145 atoms): 52 to 442 s each on 16 vCPUs (AMD EPYC).", "r²SCAN+rVV10 single point on a slab in our DFT code, with a search for lower electronic states, 2 runs (126 to 145 atoms): 325 to 516 s each on 16 vCPUs (AMD EPYC).", "optB88-vdW single point on a slab in our DFT code, with a search for lower electronic states, 2 runs (126 to 145 atoms): 72 to 91 s each on 16 vCPUs (AMD EPYC).", "RPBE single point on a slab in our DFT code, with a search for lower electronic states, 2 runs (126 to 145 atoms): 63 to 103 s each on 16 vCPUs (AMD EPYC).", "searches for saddles and their ends with a learned potential, and not DFT (145 atoms): 32 s on one shared H100.", "rev-vdW-DF2 force constants of an adsorbate by finite differences in our DFT code, 4 runs (145 atoms): 862 to 1,154 s each on 16 vCPUs (AMD EPYC)."]}